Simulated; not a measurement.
{"formula": "LaRh3Ga2", "space_group": "P6/mmm", "property": "electric field gradients and quadrupole couplings", "method": {"name": "r²SCAN", "program": "dft", "known_error": "In our tests on 74 crystals, 83 quadrupole couplings of various elements lay typically 10% from the measured ones, and within 25% four times in five, though small ones can be far off."}, "notes": ["The gradients are for atoms at rest. Vzz is the tensor's principal value of largest size. A coupling is the size of eQVzz/h, for the isotope's tabulated quadrupole moment Q (Stone, IAEA, INDC(NDS)-0833, 2021)."], "caution": "Some of these results are doubtful; see the notes after them.", "values": {"sites": {"La": {"Vzz_1e21_V_per_m2": 10.7, "asymmetry": 0.0, "isotope": "139La", "quadrupole_coupling_size_MHz": 53.3, "highest_NQR_line_MHz": 11.4}, "Rh": {"Vzz_1e21_V_per_m2": -7.26, "asymmetry": 0.67}, "Ga": {"Vzz_1e21_V_per_m2": -8.21, "asymmetry": 0.0, "Vzz_axis": "along c", "isotope": "69Ga", "quadrupole_coupling_size_MHz": 33.9, "highest_NQR_line_MHz": 17.0}}}, "structure": {"cell": {"a": 5.654, "c": 3.79}, "sites": [["La", "1a", 0, 0, 0], ["Rh", "3g", 0.5, 0, 0.5], ["Ga", "2c", "1/3", "2/3", 0]], "relaxed_in": "r²SCAN", "starting_structure": "a calculated one from the Materials Project"}, "ground_state": {"method": "r²SCAN", "program": "dft", "energy_above_hull_meV_per_atom": 0, "magnetic_order": "none"}, "notes_on_the_results": {"notes": ["By Löwdin's projections, Ga's p orbital along the axis of Vzz holds 0.82 electrons, and the two across it 0.70 each on average. These counts move charge from anions to cations, so they compare only between sites with like neighbours, and to about 0.03 electron. So small an imbalance says little about the gradient.", "At La and Rh, a coarser mesh of k-points may change the gradient by up to a quarter, or by 0.04 × 10²¹ V/m² where it is small."]}, "run_times": {"this_property": ["r²SCAN single point with electric field gradients (6 atoms, 4,950 k-points): 17 s on 16 vCPUs (AMD EPYC).", "r²SCAN single point with electric field gradients (6 atoms, 2,057 k-points): 19 s on 4 vCPUs (Intel Xeon).", "r²SCAN single point (6 atoms, 1,053 k-points): 17 s on 4 vCPUs (Intel Xeon).", "Together these used 6.9 vCPU-minutes."]}}